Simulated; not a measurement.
{"formula": "C32H30Ag2N4O8", "space_group": "P-1", "property": "refractive index and optical absorption", "method": {"name": "r²SCAN+rVV10 by independent particles, moved to HSE06's gap, without excitons, local fields, phonons or spin–orbit coupling", "program": "dft", "known_error": "In our tests on 54 crystals with direct gaps over 1.2 eV, it missed the refractive index measured below the gap by 3% on average, while Abbe numbers were about a quarter too high, and absorption near the edge was often only half the measured."}, "notes": ["Local fields would lower the index and the absorption most for light polarised perpendicular to its chains.", "The onsets share the error of HSE06's gap. In our tests on 80 compounds of Cu or Ag, HSE06 missed the measured gap by 0.35 eV on average, and was usually too narrow.", "Coordinates of k are in the reciprocal axes of the conventional cell.", "The remaining notes are on the crystal's structure and ground state.", "r²SCAN+rVV10 puts Cu's and Ag's filled d levels too high, so such a compound's gap is typically 0.6 to 1.1 eV too narrow, and can close."], "caution": "Some of these results are doubtful; see the notes after them.", "values": {"refractive_index_at_long_wavelengths": 1.86, "electronic_permittivity": 3.44, "refractive_index_at_589_nm": 1.92, "refractive_index_at_589_nm_by_polarisation": {"at 36° from a": 1.72, "at 54° from b": 1.83, "at 4° from c": 2.18}, "birefringence_at_long_wavelengths": 0.392, "birefringence_at_589_nm": 0.461, "abbe_number": 16, "onset_of_direct_absorption_at_1_per_μm_eV": 3.25, "onset_above_band_gap_eV": 0.49, "onset_of_direct_absorption_at_10_per_μm_eV": 4.26, "direct_absorption_at_589_nm_per_μm": 0, "efficiency_of_an_ideal_solar_cell_0.5_μm_thick_by_direct_absorption_percent": 3.4}, "structure": {"cell": {"a": 6.877, "b": 9.302, "c": 11.355, "alpha": 89.28, "beta": 95.56, "gamma": 107.85}, "sites": [["Ag", "2i", 0.2567, 0.4823, 0.458], ["C", "2i", 0.1363, 0.3515, 0.0803], ["C", "2i", 0.1428, 0.3523, 0.2026], ["C", "2i", 0.1439, 0.3557, 0.8208], ["C", "2i", 0.1493, 0.3623, 0.6995], ["C", "2i", 0.2439, 0.9677, 0.3063], ["C", "2i", 0.2346, 0.4856, 0.891], ["C", "2i", 0.2373, 0.4819, 0.0213], ["C", "2i", 0.2854, 0.9926, 0.0903], ["C", "2i", 0.324, 0.6168, 0.7101], ["C", "2i", 0.3255, 0.6186, 0.8319], ["C", "2i", 0.3438, 0.601, 0.2139], ["C", "2i", 0.3429, 0.6086, 0.0923], ["C", "2i", 0.3073, 0.0055, 0.8735], ["C", "2i", 0.3725, 0.983, 0.2036], ["C", "2i", 0.3955, 0.9995, 0.9907], ["C", "2i", 0.4205, 0.0152, 0.779], ["O", "2i", 0.0086, 0.1696, 0.4524], ["O", "2i", 0.0757, 0.995, 0.2859], ["O", "2i", 0.3097, 0.9261, 0.4041], ["O", "2i", 0.4352, 0.2446, 0.5295], ["N", "2i", 0.2379, 0.4906, 0.6443], ["N", "2i", 0.245, 0.4753, 0.2691], ["H", "2i", 0.0116, 0.0892, 0.3977], ["H", "2i", 0.1081, 0.8729, 0.5007], ["H", "2i", 0.048, 0.2485, 0.0327], ["H", "2i", 0.0648, 0.2524, 0.2496], ["H", "2i", 0.071, 0.247, 0.8577], ["H", "2i", 0.0835, 0.2617, 0.6447], ["H", "2i", 0.1279, 0.9946, 0.078], ["H", "2i", 0.1482, 1.0026, 0.8568], ["H", "2i", 0.2888, 0.1965, 0.5082], ["H", "2i", 0.3953, 0.7179, 0.6622], ["H", "2i", 0.3981, 0.7249, 0.8787], ["H", "2i", 0.4284, 0.714, 0.0551], ["H", "2i", 0.428, 0.6968, 0.271], ["H", "2i", 0.3513, 0.0208, 0.6898], ["H", "2i", 0.5004, 0.8351, 0.4567]], "relaxed_in": "r²SCAN+rVV10", "starting_structure": "a measured one from the Crystallography Open Database"}, "ground_state": {"method": "r²SCAN+rVV10", "program": "dft", "energy_above_hull_meV_per_atom": 186, "magnetic_order": "none"}, "notes_on_the_results": {"notes": ["Every transition is moved up by 1.13 eV, which makes the least direct gap 2.78 eV, as in HSE06. The band gap in HSE06 is 2.75 eV, and without phonons nothing is absorbed between the two.", "The transition across r²SCAN+rVV10's least direct gap, at the zone-boundary point k = (0, 0.5, 0), is weak: its Kane energy 2|p|²/m is 0.05 eV, as a mean over polarisations. The first transition at that point whose mean Kane energy is 1 eV or more lies 1.50 eV higher.", "Direct absorption that is under 1 per μm, but can still matter in a thick piece, begins at the least direct gap of 2.78 eV.", "Some polarisation reaches 1 per μm at 2.79 eV, but from 3.65 to 3.88 eV none does, and only at 4.30 eV do they all. The first polarisation lies at 22° from a and the last nearly perpendicular to the ac plane, 85° apart. In between, the strongest absorption falls back to 0.49 per μm, at 4.10 eV.", "Up to 10 eV, the mean ε₂, smoothed by 0.1 eV, has 6 peaks, of which the lowest in energy and the most prominent are 0.16 at 3.3 eV, 6.0 at 5.2 eV, 2.5 at 6.4 eV and 2.2 at 8.4 eV.", "Sunlight (AM1.5G) offers 3.5 mA/cm² above the band gap of 2.75 eV, of which a film 500 nm thick on a mirror, with no reflection at its front, absorbs 1.5. With only the radiative loss of a perfect absorber with that gap, a film's efficiency would be 3.4%.", "A weaker band lies below the main absorption, and the onset at 1 per μm may be either's.", "The remaining notes are on the crystal's structure and ground state.", "Its volume ends 7% smaller than in the measured structure from which it began. The calculation leaves out thermal and zero-point expansion."]}, "run_times": {"this_property": ["HSE06 single point with band energies (76 atoms, 18 k-points, bands at 6 k-points): 40 s on 32 vCPUs (AMD EPYC).", "r²SCAN+rVV10 single point with independent-particle optics (76 atoms, 24 k-points, 306 bands, k·p interpolation between the k-points): 84 s on 16 vCPUs (AMD EPYC).", "r²SCAN+rVV10 single point with independent-particle optics (76 atoms, 24 k-points, 1 k-point for the optics, 96 empty bands): 29 s on 16 vCPUs (AMD EPYC).", "Together these used 51 vCPU-minutes."]}}